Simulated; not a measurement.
{"formula": "Ba2In4Ga3Sn", "space_group": "P-4m2", "property": "plasma frequency and Fermi velocity", "method": {"name": "r²SCAN", "program": "The DFT code and BoltzTraP2 26.3.1", "known_error": "In our tests on 28 metals, its plasma frequencies missed the measured ones by 13% in the median and were mostly too high, most of all in the magnets Fe and FeSn, at 1.7 and 2.6 times the measured."}, "notes": ["BoltzTraP2 interpolated the bands from 3410 irreducible k-points. The sums over the Fermi surface are at 300 K, without spin–orbit coupling. The plasma frequency is Drude's, unscreened. All electrons are taken to have one mean free path λ, which isn't calculated. Correlations that make electrons heavier are left out.", "The remaining notes are on the crystal's structure and ground state.", "r²SCAN puts grey tin, the reference for Sn, about 0.1 eV per atom too far below white tin, the metal (against the real difference in Mehl et al., arXiv:2010.07168). So a metal's formation energy can be about 0.1 eV too high for each Sn atom, as our fit to measured intermetallics also finds, with a wide scatter. That changes its energy above the hull only where elemental Sn is a competing phase."], "structure": {"cell": {"a": 4.919, "c": 11.386}, "sites": [["Ba", "2g", 0, 0.5, 0.247], ["In", "1a", 0, 0, 0], ["In", "1b", 0.5, 0.5, 0], ["In", "2g", 0, 0.5, 0.6369], ["Ga", "1c", 0.5, 0.5, 0.5], ["Ga", "2g", 0, 0.5, 0.8738], ["Sn", "1d", 0, 0, 0.5]], "relaxed_in": "r²SCAN", "starting_structure": "a calculated one from the Alexandria database"}, "values": {"plasma_frequency_eV": 4.75, "rms_fermi_velocity_1e5_m_per_s": 9.77, "resistivity_times_mean_free_path_1e-16_ohm_m2": 22.4, "lowest_plasma_frequency_eV": 2.13, "highest_plasma_frequency_eV": 5.62, "resistivity_times_mean_free_path_along_best_axis_1e-16_ohm_m2": 16.3, "resistivity_times_mean_free_path_along_worst_axis_1e-16_ohm_m2": 89.2}, "ground_state": {"method": "r²SCAN", "program": "dft", "energy_above_hull_meV_per_atom": 29, "magnetic_order": "none"}, "notes_on_the_results": {"notes": ["The plasma frequency is 5.62 eV in the ab plane and 2.13 along c, with a root mean square of 4.75. On their own k-mesh, these sums have 0.25 states per eV and atom at the Fermi level.", "The resistivity times λ is 16.3 × 10⁻¹⁶ Ω m² in the ab plane and 89.2 along c, with a harmonic mean of 22.4."]}, "run_times": {"this_property": ["r²SCAN single point with band energies (10 atoms, 192 k-points, bands at 40 k-points): 30 s on 4 vCPUs (AMD EPYC).", "r²SCAN single point with band energies, 11 runs (10 atoms, 192 k-points): from 16 s (bands at 90 k-points) to 82 s (bands at 1,705 k-points) on 16 vCPUs, summing to 7.7 min.", "BoltzTraP2, band interpolation and Boltzmann transport, 5 runs (10 atoms, 6 bands): from 5 s (40 irreducible k-points) to 14 s (1,260 irreducible k-points) on 4 vCPUs (AMD EPYC), summing to 41 s.", "BoltzTraP2, band interpolation and Boltzmann transport (10 atoms, 6 bands, 3,410 irreducible k-points): 59 s on 32 vCPUs (AMD EPYC).", "Together these used 2.6 vCPU-hours."]}}